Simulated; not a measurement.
{"formula": "RbVO(PO4)", "space_group": "P2_12_12_1", "property": "electronic permittivity and Born charges", "method": {"name": "HSE06 perturbation theory, with the ions held, on the structure from r²SCAN+U (U = 1 eV on V), in its magnetic order", "program": "dft", "known_error": "In our tests of HSE06 on 15 magnetic insulators, beside four in which it gave no value or didn't finish, the electronic permittivity was typically 6% from the measured one, and no crystal's mean error was much over 10%, except in two compounds of Eu, whose values were 20 and 51% too high."}, "notes": ["The indices and the reflectance, at normal incidence, hold well below the gap and above the vibrations, and the polarisability is by Clausius and Mossotti's relation. A single permittivity is a mean over directions, and the single index and the reflectance follow from the mean electronic permittivity. The principal indices are listed lowest first, and the birefringence is their spread.", "Tensors have x along a and y in the plane of a and b, and a Born tensor is that of the atom at its site's listed position, with a row for each direction of the field. An element's sites are numbered in the structure's order.", "The structure's stability wasn't tested in HSE06.", "The remaining notes are on the crystal's structure and ground state.", "A real form can lie above another if it is made at high pressure or temperature. DFT can also misrank two forms, as r²SCAN puts rutile above anatase, and hcp Co above bcc.", "r²SCAN+U can choose the wrong magnetic order, or give one to a crystal that really has none.", "A U can give moments to a compound with one d electron that really has none, as it does the metal SrVO₃, and VO₂, whose ions really pair."], "caution": "The crystal's structure or ground state is in some doubt; see the notes after the results.", "values": {"electronic_permittivity": 2.57, "refractive_index": 1.6, "principal_refractive_indices": [1.554, 1.601, 1.649], "birefringence": 0.094, "reflectance_below_the_gap": 0.054, "electronic_polarisability_Å3_per_formula_unit": 10.3, "electronic_permittivity_tensor": [[2.42, 0, 0], [0, 2.56, 0], [0, 0, 2.72]], "born_charges_e": [{"site": "Rb", "mean": 1.31, "tensor": [[1.41, -0.04, -0.01], [-0.09, 1.22, -0.05], [-0.02, 0.06, 1.3]]}, {"site": "V", "mean": 3.06, "tensor": [[2.68, -0.06, 0.12], [-0.24, 3.07, -0.51], [-0.16, -0.36, 3.43]]}, {"site": "P", "mean": 3.54, "tensor": [[2.67, 0.9, 0.62], [0.51, 3.82, -0.1], [0.37, -0.4, 4.12]]}, {"site": "O1", "mean": -1.53, "tensor": [[-1.38, -0.19, -0.06], [-0.21, -1.2, -0.5], [0.06, -0.54, -2.0]]}, {"site": "O2", "mean": -1.81, "tensor": [[-1.51, -1.1, -0.1], [-1.02, -2.79, 0.02], [-0.01, 0.18, -1.13]]}, {"site": "O3", "mean": -1.23, "tensor": [[-0.71, -0.18, -0.24], [-0.11, -1.33, -0.66], [-0.24, -0.77, -1.66]]}, {"site": "O4", "mean": -1.8, "tensor": [[-1.7, -0.78, -0.82], [-0.68, -1.57, -0.7], [-0.76, -0.7, -2.12]]}, {"site": "O5", "mean": -1.54, "tensor": [[-1.45, 0.07, 0], [0.18, -1.23, -0.44], [0.03, -0.54, -1.93]]}]}, "structure": {"cell": {"a": 7.622, "b": 7.925, "c": 8.335}, "sites": [["Rb", "4a", 0.1204, 0.045, 0.2725], ["V", "4a", 0.1119, 0.4625, 0.621], ["P", "4a", 0.1249, 0.3197, 0.9036], ["O", "4a", 0.0203, 0.93, 0.6752], ["O", "4a", 0.0619, 0.1405, 0.9352], ["O", "4a", 0.0682, 0.3318, 0.4811], ["O", "4a", 0.1886, 0.3933, 0.0639], ["O", "4a", 0.232, 0.669, 0.272]], "relaxed_in": "r²SCAN+U (U = 1 eV on V)", "starting_structure": "a measured one from the Crystallography Open Database"}, "ground_state": {"method": "r²SCAN+U", "program": "dft", "energy_above_hull_meV_per_atom": 22, "magnetic_order": "ferromagnetic", "kind_of_order_is_decided_in_this_method": false}, "notes_on_the_results": {"notes": ["The remaining notes are on the crystal's structure and ground state.", "The crystal lies 22 meV per atom above another structure of this formula, one built by analogy with a form of RbTiPO₅, in space group Pna2_1.", "The magnetic order is undecided, since the lowest states are too close to rank with confidence.", "The gap depends on the order: in r²SCAN+U and on the same k-points, another state, with opposed spins and no net moment, has a gap that is 0.08 eV wider."]}, "run_times": {"this_property": ["HSE06 single point (32 atoms, 3×3×3 k-mesh, spin-polarised): 15 min on 16 vCPUs (Intel Xeon).", "HSE06 DFPT permittivity and Born charges with their ground state (32 atoms, 3×3×3 k-mesh, further k-points of its own for the field's response, spin-polarised): 19 min on 32 vCPUs (Intel Xeon).", "Together these used 14 vCPU-hours."]}}